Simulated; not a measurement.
{"formula": "Sr2PtCu3Sn4", "space_group": "P-4m2", "property": "relaxed structure and formation energy", "method": {"name": "r²SCAN", "program": "dft", "known_error": "On alloys and other crystals with few anions or none in our tests, it missed measured formation enthalpies by 0.05 eV per atom and volumes by 1.5% on average. Its competing phases and elements may have used any of our builds. Put on one zero, their energies agreed within 0.13 meV per atom in nine of ten, but about one magnetic run in fifty ended in another state."}, "notes": ["A learned potential took the relaxation's first steps, and DFT finished it. No distortion of lower symmetry was looked for, except any that an order of spins or orbitals brings, so the crystal may be unstable against one.", "The values with spin–orbit coupling rest on a further run, with no atom moved. All the others leave it out.", "The hull is built from a list of measured and predicted phases of these elements, in the same method. Most of those were relaxed by a learned potential and then loosely by DFT, which in a few left the potential's cell as it was.", "In our tests the cohesive energies of 22 transition metals missed by 0.4 eV per atom on average, and a compound carries its elements' errors in proportion.", "The states at the Fermi level are averaged over about 0.1 eV.", "A label such as Cu1 counts that element's sites, in the structure's order.", "The formation energy is relative to fcc Sr (ferromagnetic in r²SCAN, unlike the real metal; the moments lower that metal by about 8 meV per Sr atom), fcc Pt, fcc Cu and grey Sn.", "Our list of phases has no other structure of this formula, so none was compared.", "r²SCAN puts grey tin, the reference for Sn, about 0.1 eV per atom too far below white tin, the metal (against the real difference in Mehl et al., arXiv:2010.07168). So a metal's formation energy can be about 0.1 eV too high for each Sn atom, as our fit to measured intermetallics also finds, with a wide scatter. That changes its energy above the hull only where elemental Sn is a competing phase."], "values": {"formation_energy_eV_per_atom": -0.465, "energy_above_hull_meV_per_atom": 45, "cohesive_energy_eV_per_atom": 3.86, "band_gap_eV": 0.0, "states_at_fermi_level_per_eV_per_atom": 0.41, "unenhanced_sommerfeld_coefficient_mJ_per_K2_per_mol_of_atoms": 0.96, "density_g_per_cm3": 7.67, "volume_Å3_per_atom": 22.43, "magnetic_order": "none", "formation_energy_with_spin_orbit_eV_per_atom": -0.457, "band_gap_with_spin_orbit_eV": 0.0, "states_at_fermi_level_with_spin_orbit_per_eV_per_atom": 0.4, "dimensions_of_bonding": 3, "is_polar": false, "nearest_neighbours_Å": {"Cu–Sn": 2.6, "Pt–Sn": 2.65, "Sr–Pt": 3.45}, "neighbours": {"Sr": "2 Pt at 3.45 Å, 6 Cu (2 at 3.45 and 4 at 3.51 Å) and 8 Sn (4 at 3.47 and 4 at 3.59 Å) [1 more Sn at 3.93 Å]", "Pt": "4 Sn at 2.65 Å, 4 Cu at 3.24 Å and 4 Sr at 3.45 Å", "Cu1": "4 Sn at 2.65 Å, 4 Pt at 3.24 Å and 4 Sr at 3.45 Å", "Cu2": "5 Sn (1 at 2.60 and 4 at 2.69 Å) and 4 Sr at 3.51 Å", "Sn1 and Sn2": "4 Cu at 2.69 Å, 4 Sn at 3.24 Å and 4 Sr at 3.59 Å [distorted cuboctahedron]", "Sn3": "3 Cu (1 at 2.60 and 2 at 2.65 Å), 2 Pt at 2.65 Å and 4 Sr at 3.47 Å [1 more Sr at 3.93 Å]"}, "lowest_mixture_of_other_formulas": [{"formula": "SrCu2Sn2", "space_group": "C2/m", "share_of_atoms": 0.5, "formation_energy_eV_per_atom": -0.374, "structure_is_from": "the Materials Project"}, {"formula": "SrPtSn2", "space_group": "Cmcm", "share_of_atoms": 0.4, "formation_energy_eV_per_atom": -0.806, "structure_is_by_analogy": true}, {"formula": "Cu", "share_of_atoms": 0.1}], "energy_above_that_mixture_meV_per_atom": 45}, "structure": {"cell": {"a": 4.575, "c": 10.718}, "sites": [["Sr", "2g", 0, 0.5, 0.2416], ["Pt", "1a", 0, 0, 0], ["Cu", "1b", 0.5, 0.5, 0], ["Cu", "2g", 0, 0.5, 0.632], ["Sn", "1c", 0.5, 0.5, 0.5], ["Sn", "1d", 0, 0, 0.5], ["Sn", "2g", 0, 0.5, 0.8747]], "relaxed_in": "r²SCAN", "before_relaxation": {"source": "a calculated one from the Alexandria database", "space_group": "P-4m2", "cell": {"a": 4.636, "c": 10.733}, "sites": [["Sr", "2g", 0, 0.5, 0.2407], ["Pt", "1a", 0, 0, 0], ["Cu", "1b", 0.5, 0.5, 0], ["Cu", "2g", 0, 0.5, 0.6309], ["Sn", "1c", 0.5, 0.5, 0.5], ["Sn", "1d", 0, 0, 0.5], ["Sn", "2g", 0, 0.5, 0.8741]]}}, "notes_on_the_results": {"notes": ["No lower state came from starting with parallel spins."]}, "run_times": {"relaxation_and_ground_state": ["The learned potential PET-MAD, first guess at the structure, which DFT may not use (10 atoms): 11 s on 4 vCPUs (AMD EPYC).", "r²SCAN single point, 5 runs (10 atoms): from 10 s (144 k-points, light settings) to 34 s (384 k-points) on 4 vCPUs (AMD EPYC), summing to 1.9 min.", "r²SCAN relaxation, 2 runs (10 atoms): 13 s (192 k-points, 5 steps) and 16 s (384 k-points, 3 steps) on 16 vCPUs (AMD EPYC).", "r²SCAN single point with band energies (10 atoms, 196 k-points, bands at 121 k-points): 17 s on 16 vCPUs (AMD EPYC).", "r²SCAN single point with density of states (10 atoms, 147 k-points, 1,176-point k-mesh for the density of states): 17 s on 16 vCPUs (AMD EPYC).", "r²SCAN+SOC single point with density of states (10 atoms, 147 k-points, 1,176-point k-mesh for the density of states): 57 s on 16 vCPUs (AMD EPYC).", "Together these used 40 vCPU-minutes."]}}